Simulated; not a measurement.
{"formula": "CaZn2Br6·6H2O", "space_group": "C2/m", "property": "effective masses", "method": {"name": "r²SCAN+rVV10 without spin–orbit coupling or phonons, as the bare bands' conductivity masses, averaged over each edge's carriers at 300 K", "program": "The DFT code and BoltzTraP2 26.3.1", "known_error": "We have no test on crystals of molecules, whose masses depend strongly on the functional, and whose real carriers often hop as small polarons."}, "notes": ["A carrier's mass is the harmonic mean over directions.", "The distance to the next band is the least at one k-point, among the states within 0.1 eV of the edge.", "The remaining notes are on the crystal's structure and ground state.", "In a crystal of molecules, the gap in r²SCAN+rVV10 was typically 35 to 45% narrower than by G₀W₀ in our tests."], "caution": "The crystal's structure or ground state is in some doubt; see the notes after the results.", "structure": {"cell": {"a": 13.158, "b": 10.424, "c": 13.333, "beta": 112.78}, "sites": [["Ca", "4i", 0.0483, 0, 0.2074], ["Zn", "4i", 0.2793, 0, 0.6569], ["Zn", "4i", 0.4594, 0, 0.1942], ["O", "4i", 0.1381, 0, 0.9136], ["O", "4i", 0.2392, 0, 0.3191], ["O", "8j", 0.0405, 0.1547, 0.3311], ["O", "8j", 0.1051, 0.1642, 0.121], ["H", "8j", 0.0285, 0.1812, 0.6647], ["H", "8j", 0.076, 0.2504, 0.1134], ["H", "8j", 0.0942, 0.1635, 0.4053], ["H", "8j", 0.182, 0.074, 0.9485], ["H", "8j", 0.1814, 0.1743, 0.129], ["H", "8j", 0.2189, 0.4248, 0.6456], ["Br", "4i", 0.3773, 0, 0.8574], ["Br", "4i", 0.4431, 0, 0.6087], ["Br", "8j", 0.1444, 0.3143, 0.8809], ["Br", "8j", 0.1778, 0.193, 0.5996]], "relaxed_in": "r²SCAN+rVV10", "starting_structure": "a calculated one from the Materials Project"}, "values": {"electron_mass_mₑ": 0.4, "electron_masses_by_direction_mₑ": {"along b": 0.39, "along [101]": 0.39, "at 2° from [10−1]": 0.44}, "electron_density_of_states_mass_mₑ": 0.4, "effective_density_of_conduction_states_at_300_K_per_cm3": 6.3e+18, "conduction_bottom_at": "Γ", "distance_to_the_next_conduction_band_eV": 0.75, "hole_mass_mₑ": 2.7, "hole_masses_by_direction_mₑ": {"along c": 1.1, "normal to the bc plane": 6.9, "along b": 12}, "hole_density_of_states_mass_mₑ": 3.4, "effective_density_of_valence_states_at_300_K_per_cm3": 1.6e+20, "valence_top_at": "Γ", "distance_to_the_next_valence_band_eV": 0.02}, "ground_state": {"method": "r²SCAN+rVV10", "program": "dft", "energy_above_hull_meV_per_atom": 12, "magnetic_order": "none"}, "notes_on_the_results": {"notes": ["The remaining notes are on the crystal's structure and ground state.", "The crystal's relaxation moved far from the starting structure."]}, "run_times": {"this_property": ["r²SCAN+rVV10 single point with band energies, 6 runs (54 atoms, 15 k-points): from 15 s (bands at 23 k-points) to 84 s (bands at 320 k-points) on 16 vCPUs (AMD EPYC), summing to 4.9 min.", "BoltzTraP2, band interpolation and Boltzmann transport (54 atoms, 12 bands, 445 irreducible k-points): 10 s on 4 vCPUs (AMD EPYC).", "Together these used 79 vCPU-minutes."]}}